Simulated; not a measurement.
{"material": "amorphous Al₀.₆Si₀.₄O₁.₇ on monolayer MoS₂", "family": "amorphous insulators on monolayer channels", "design": {"channel": "MoS2", "host": "Al", "guest": "Si", "share": 0.4, "nitrogen": 0}, "what": "one periodic stack of amorphous Al₀.₆Si₀.₄O₁.₇ and monolayer MoS₂, with two interfaces", "formula": "Al30Mo12H8O89S24Si20", "method": "A stack is periodic, with one perfect trigonal prismatic sheet of 12 formula units between the two faces of a film of the insulator. The film was melted and quenched alone by the learned potential PET-MAD, with every mass set to 25 u, and four hydrogens on each face, which extra anions balance (two H₂O in an oxide). Restraints kept it within 21 Å, the anions apart, and each hydrogen on an anion near its face. That potential, with D3's dispersion, laid the sheet on the film and set the stack's height. Then r²SCAN+rVV10 relaxed its atoms for up to about eight steps at Γ, and r²SCAN at one other k-point lined up the sheet and the film's middle by the potentials at their atoms. The insulator's edges are medians over 6 cells of the glass alone, which PET-MAD quenched and r²SCAN relaxed. They are from PBE0 with 1/ε∞ of exact exchange, in one snapshot of PET-MAD's zero-point and 300 K vibrations. The sheet is cut from the 2H crystal, as r²SCAN+rVV10 relaxes that. Its edges are the free sheet's in HSE06, each moved as spin–orbit coupling moves r²SCAN's. The code is our DFT code, but for the crystal, the spin–orbit shifts and the glass's ε∞, which are VASP's.", "check_against_measurements": {"summary": "This method failed its check, against 20 barriers for holes by photoemission on MoS₂ and WS₂ of one or more layers. A change of insulator was 1.31 eV off (root mean square), where 0.5 was allowed and predicting no change gives 1.28. The values were 1.0 eV off, and the worst, one each of TiO₂ and ZnO, 2.5 eV. Three changes of channel on silica were 0.95 eV off, against 0.57. Six conduction edges by internal photoemission were from 0.4 eV too low to 1.4 eV too high. These figures are from before hydrogen was tethered to the anions in the melt. The channel's gap, which the barrier for electrons subtracts, is unchecked, as are the density, the permittivity and the bonds.", "properties": {}}, "caveats": ["The barriers rest on the dipoles of the film's faces, which the potential and the assumed amount of hydrogen set, and the standard errors leave that out. The potential feels no long-range field, and nothing keeps a film unpolarised. So a stack's barriers are for the film's middle, between faces whose own can differ by 2 eV. An insulator that is grown on a sheet may meet it quite differently, and its screening of the sheet's gap isn't included.", "A stack has a gap if r²SCAN gives it over 0.3 eV at its one k-point. The others are averaged in, and the mean is unsound if they are the majority.", "By our own rule, a cell is partly crystallised if its cations' strongest Bragg peak is over half a perfect crystal's. Glassy ones have 0.15 to 0.4 of it, and some lie between.", "The hybrid's gaps of these glasses can miss those of real films by about 2 eV either way. Silica's is 9.9 eV against a measured 8.9 (Afanas'ev and Stesmans, 2000).", "The quick quench leaves defects in some films, such as molecules of water, or silicon with under four anions."], "against_photoemission": "This very pair wasn't compared. In the check's Al₂O₃ on monolayer MoS₂, the insulator's conduction edge over the channel's valence edge is 0.31 eV above one group's measured value, and the barrier for holes is 0.61 eV below one group's measured value. In the check's Al₂O₃ on multilayer MoS₂, the barrier for holes is within 0.1 eV of the median of 2 series of measurements (whose values span 0.0 eV). In the check's Al₀.₇₁Hf₀.₂₉O₁.₆₅ on multilayer MoS₂, the barrier for holes is 0.25 eV below one group's measured value. This design may miss by another amount.", "this_stack": {"electron_barrier_ev": 1.248, "hole_barrier_ev": 4.805, "r2scan_gap_at_one_k_point_ev": 2.122}, "mean_of_all_stacks": {"electron_barrier_ev": 2.426, "hole_barrier_ev": 3.625, "percent_with_a_gap": 100.0}, "partly_crystallised": false, "strongest_bragg_peak_of_the_cations": 0.19, "closest_pair_across_without_hydrogen": {"atoms": "S–O", "angstrom": 2.95}, "hydrogens_on_no_anion": 0, "oxygens_with_two_or_more_hydrogens": 1, "silicons_with_under_four_anions": 0, "quench_ps": 14.7, "structure_from_learned_potential": {"lattice_angstrom": [[11.0, 0.0, 0.0], [-5.5, 9.526, 0.0], [0.0, 0.0, 27.219]], "sites_fractional": [["Mo", 0.1735, 0.6643, 0.0542], ["S", 0.8415, 0.3321, 0.9979], ["S", 0.8417, 0.3322, 0.1122], ["Mo", 0.3412, 0.9994, 0.0544], ["S", 0.0071, 0.6651, 0.9973], ["S", 0.0094, 0.6675, 0.1114], ["Mo", 0.1746, 0.1649, 0.0547], ["S", 0.8403, 0.8314, 0.998], ["S", 0.8423, 0.8318, 0.1121], ["Mo", 0.3413, 0.4983, 0.0552], ["S", 0.0078, 0.1648, 0.9978], ["S", 0.0096, 0.1662, 0.1119], ["Mo", 0.5082, 0.8312, 0.055], ["S", 0.175, 0.4976, 0.9977], ["S", 0.1745, 0.4994, 0.112], ["Mo", 0.5078, 0.332, 0.0554], ["S", 0.1747, 0.9992, 0.9973], ["S", 0.1746, 0.9986, 0.1116], ["Mo", 0.6744, 0.6651, 0.0554], ["S", 0.3416, 0.3322, 0.9981], ["S", 0.3402, 0.3314, 0.1123], ["Mo", 0.8421, 0.9985, 0.0554], ["S", 0.5083, 0.6647, 0.9983], ["S", 0.5073, 0.6651, 0.1124], ["Mo", 0.6751, 0.1651, 0.055], ["S", 0.3412, 0.8313, 0.9979], ["S", 0.3396, 0.8314, 0.1109], ["Mo", 0.8418, 0.4992, 0.0551], ["S", 0.509, 0.1674, 0.998], ["S", 0.5086, 0.1649, 0.1117], ["Mo", 0.0084, 0.8324, 0.0544], ["S", 0.6745, 0.499, 0.9983], ["S", 0.6752, 0.4991, 0.1125], ["Mo", 0.0083, 0.3317, 0.0549], ["S", 0.6764, 0.9984, 0.9985], ["S", 0.6743, 0.9984, 0.1123], ["Si", 0.6386, 0.9306, 0.592], ["O", 0.6162, 0.4939, 0.6167], ["O", 0.873, 0.3331, 0.2781], ["O", 0.5015, 0.3386, 0.698], ["O", 0.5465, 0.2194, 0.6261], ["O", 0.6077, 0.4477, 0.41], ["O", 0.9157, 0.555, 0.2097], ["Al", 0.4237, 0.8986, 0.3392], ["O", 0.5208, 0.0058, 0.9095], ["O", 0.1156, 0.9678, 0.7417], ["Al", 0.9147, 0.5926, 0.6639], ["O", 0.8667, 0.2388, 0.7884], ["Al", 0.7146, 0.4953, 0.3498], ["O", 0.6628, 0.9062, 0.4555], ["O", 0.6482, 0.1146, 0.2213], ["Si", 0.7798, 0.5601, 0.7709], ["O", 0.3756, 0.0451, 0.7111], ["O", 0.6855, 0.3182, 0.3571], ["O", 0.1692, 0.4618, 0.3422], ["O", 0.3942, 0.9597, 0.3965], ["O", 0.44, 0.1725, 0.4565], ["O", 0.0202, 0.7736, 0.6534], ["Al", 0.1946, 0.904, 0.6943], ["O", 0.1503, 0.5587, 0.2571], ["Si", 0.2517, 0.3564, 0.6951], ["O", 0.3968, 0.0707, 0.5447], ["O", 0.6681, 0.3276, 0.5499], ["Si", 0.3108, 0.7838, 0.6069], ["O", 0.4761, 0.9175, 0.5979], ["O", 0.1898, 0.6395, 0.5006], ["O", 0.095, 0.1782, 0.7827], ["Al", 0.8473, 0.2596, 0.4492], ["O", 0.7793, 0.5586, 0.7075], ["O", 0.8324, 0.2187, 0.6799], ["Al", 0.595, 0.7504, 0.4945], ["Al", 0.9085, 0.2148, 0.5608], ["O", 0.4753, 0.9511, 0.4816], ["O", 0.8531, 0.6343, 0.3927], ["O", 0.6255, 0.537, 0.308], ["O", 0.84, 0.9434, 0.3835], ["Si", 0.7574, 0.2895, 0.8006], ["O", 0.1404, 0.7601, 0.7439], ["O", 0.5095, 0.6182, 0.3755], ["O", 0.8115, 0.9852, 0.7492], ["O", 0.1691, 0.1262, 0.5008], ["O", 0.2361, 0.0236, 0.6389], ["Al", 0.5531, 0.1208, 0.574], ["O", 0.4486, 0.9894, 0.8148], ["Si", 0.5538, 0.9708, 0.4278], ["O", 0.3967, 0.5641, 0.2861], ["Al", 0.1896, 0.6601, 0.708], ["Al", 0.9198, 0.1149, 0.7933], ["Al", 0.1121, 0.8874, 0.6027], ["O", 0.7094, 0.1004, 0.5717], ["O", 0.3585, 0.383, 0.4508], ["O", 0.4011, 0.1107, 0.2155], ["Al", 0.7456, 0.0393, 0.6971], ["O", 0.9044, 0.9165, 0.4777], ["Si", 0.1965, 0.1338, 0.7583], ["O", 0.6719, 0.9745, 0.8356], ["Al", 0.4912, 0.0501, 0.755], ["Si", 0.4506, 0.6155, 0.7374], ["Al", 0.1134, 0.7408, 0.5092], ["Si", 0.8374, 0.9799, 0.4394], ["O", 0.8813, 0.7163, 0.7876], ["O", 0.6648, 0.1452, 0.4275], ["O", 0.2246, 0.4314, 0.5328], ["Si", 0.4858, 0.0343, 0.2373], ["O", 0.6269, 0.8175, 0.5538], ["Si", 0.577, 0.0433, 0.8539], ["Al", 0.8045, 0.1617, 0.2503], ["O", 0.7718, 0.0985, 0.3145], ["O", 0.9544, 0.0891, 0.5562], ["O", 0.3436, 0.1921, 0.7867], ["Al", 0.503, 0.3203, 0.7633], ["Si", 0.664, 0.3828, 0.6054], ["O", 0.3272, 0.6447, 0.7226], ["O", 0.563, 0.6418, 0.6947], ["Si", 0.3787, 0.0247, 0.4886], ["Al", 0.8061, 0.2652, 0.3372], ["O", 0.9269, 0.3309, 0.3891], ["Al", 0.6042, 0.2801, 0.42], ["O", 0.1942, 0.7991, 0.5725], ["O", 0.7084, 0.9407, 0.6438], ["O", 0.2996, 0.4012, 0.6394], ["O", 0.8366, 0.4588, 0.793], ["O", 0.9267, 0.1372, 0.2204], ["Al", 0.6055, 0.518, 0.6793], ["O", 0.104, 0.9141, 0.8408], ["Al", 0.4988, 0.5286, 0.4288], ["O", 0.9265, 0.022, 0.8501], ["Al", 0.7721, 0.5768, 0.4507], ["Si", 0.5453, 0.6262, 0.3173], ["O", 0.2956, 0.6344, 0.6042], ["Si", 0.9833, 0.3495, 0.6687], ["O", 0.5713, 0.9127, 0.3736], ["Al", 0.6384, 0.8893, 0.7787], ["O", 0.3555, 0.4409, 0.7414], ["O", 0.6151, 0.2357, 0.7636], ["Si", 0.0015, 0.6696, 0.3646], ["O", 0.2362, 0.2002, 0.7009], ["O", 0.5867, 0.9746, 0.7321], ["Si", 0.093, 0.4643, 0.3912], ["Al", 0.3881, 0.1723, 0.6671], ["O", 0.9019, 0.3233, 0.5141], ["O", 0.0244, 0.3461, 0.6095], ["Al", 0.0594, 0.8261, 0.785], ["O", 0.0235, 0.5174, 0.6834], ["Si", 0.018, 0.0148, 0.5209], ["O", 0.1094, 0.8312, 0.361], ["O", 0.6162, 0.489, 0.7833], ["O", 0.9184, 0.6172, 0.5029], ["O", 0.0994, 0.3422, 0.7026], ["O", 0.2642, 0.7982, 0.6627], ["O", 0.1562, 0.4448, 0.4412], ["Al", 0.8304, 0.4332, 0.5174], ["Al", 0.9746, 0.513, 0.2617], ["Al", 0.2749, 0.2082, 0.4503], ["O", 0.4218, 0.6375, 0.4743], ["O", 0.6797, 0.216, 0.8522], ["O", 0.5343, 0.7115, 0.7834], ["Al", 0.2247, 0.4561, 0.5941], ["O", 0.9038, 0.1404, 0.4543], ["O", 0.9219, 0.5745, 0.3163], ["O", 0.6481, 0.789, 0.3014], ["O", 0.0743, 0.6007, 0.3976], ["O", 0.0266, 0.8921, 0.5519], ["Si", 0.2527, 0.5379, 0.4877], ["Al", 0.7208, 0.9309, 0.3396], ["O", 0.7647, 0.3929, 0.4566], ["O", 0.4704, 0.0263, 0.2963], ["Al", 0.2259, 0.953, 0.4015], ["O", 0.6572, 0.6384, 0.4713], ["O", 0.2169, 0.1011, 0.4], ["O", 0.3106, 0.731, 0.324], ["O", 0.83, 0.46, 0.6195], ["O", 0.2156, 0.9023, 0.4714], ["Si", 0.2616, 0.5808, 0.2996], ["O", 0.4162, 0.8772, 0.213], ["H", 0.4014, 0.1812, 0.2364], ["H", 0.8322, 0.5617, 0.211], ["H", 0.904, 0.0501, 0.205], ["H", 0.3225, 0.8077, 0.2226], ["H", 0.9932, 0.9848, 0.8511], ["H", 0.4482, 0.9117, 0.9171], ["H", 0.201, 0.9723, 0.8499], ["H", 0.8386, 0.9597, 0.8662]]}, "structure_after_r2scan": {"lattice_angstrom": [[11.0, 0.0, 0.0], [-5.5, 9.526, 0.0], [0.0, 0.0, 27.219]], "sites_fractional": [["Mo", 0.208, 0.687, 0.0524], ["S", 0.8759, 0.3547, 0.9954], ["S", 0.8759, 0.3548, 0.1103], ["Mo", 0.3761, 0.0225, 0.0522], ["S", 0.0417, 0.6871, 0.9949], ["S", 0.0432, 0.6888, 0.1098], ["Mo", 0.2096, 0.1882, 0.0523], ["S", 0.8755, 0.8549, 0.9951], ["S", 0.8768, 0.8541, 0.1101], ["Mo", 0.3758, 0.5216, 0.0527], ["S", 0.0422, 0.188, 0.9953], ["S", 0.044, 0.1886, 0.1099], ["Mo", 0.5431, 0.8548, 0.0527], ["S", 0.2087, 0.5205, 0.9952], ["S", 0.2089, 0.5216, 0.1102], ["Mo", 0.5428, 0.355, 0.0526], ["S", 0.2095, 0.0219, 0.9946], ["S", 0.2091, 0.0213, 0.1095], ["Mo", 0.709, 0.6881, 0.0527], ["S", 0.3764, 0.3554, 0.9952], ["S", 0.3757, 0.3546, 0.11], ["Mo", 0.8767, 0.0214, 0.0531], ["S", 0.5425, 0.6883, 0.9953], ["S", 0.5423, 0.6882, 0.1102], ["Mo", 0.7096, 0.1881, 0.0527], ["S", 0.3745, 0.8532, 0.9958], ["S", 0.375, 0.8551, 0.1092], ["Mo", 0.8761, 0.5216, 0.0528], ["S", 0.5437, 0.1895, 0.9952], ["S", 0.543, 0.1884, 0.1098], ["Mo", 0.043, 0.8546, 0.0521], ["S", 0.7094, 0.5216, 0.9954], ["S", 0.7093, 0.5216, 0.1101], ["Mo", 0.0424, 0.3547, 0.0528], ["S", 0.7117, 0.0217, 0.9961], ["S", 0.7094, 0.0211, 0.1104], ["Si", 0.6304, 0.9263, 0.5922], ["O", 0.5994, 0.4843, 0.6167], ["O", 0.8618, 0.3289, 0.2787], ["O", 0.4864, 0.3319, 0.6988], ["O", 0.5376, 0.2136, 0.627], ["O", 0.6008, 0.4449, 0.4106], ["O", 0.9128, 0.5575, 0.2105], ["Al", 0.4154, 0.892, 0.3398], ["O", 0.547, 0.002, 0.9081], ["O", 0.1052, 0.9618, 0.7431], ["Al", 0.9034, 0.5898, 0.6629], ["O", 0.8606, 0.2354, 0.784], ["Al", 0.7098, 0.4927, 0.3499], ["O", 0.6523, 0.9022, 0.4567], ["O", 0.6408, 0.0981, 0.2229], ["Si", 0.7684, 0.5556, 0.7693], ["O", 0.3658, 0.0398, 0.7127], ["O", 0.6766, 0.3144, 0.3582], ["O", 0.1597, 0.4518, 0.344], ["O", 0.3861, 0.9556, 0.3973], ["O", 0.4309, 0.1692, 0.4575], ["O", 0.0112, 0.7707, 0.654], ["Al", 0.1842, 0.8997, 0.6956], ["O", 0.1413, 0.5554, 0.2602], ["Si", 0.2394, 0.351, 0.6966], ["O", 0.3865, 0.0655, 0.5458], ["O", 0.6561, 0.3205, 0.55], ["Si", 0.3022, 0.7793, 0.6079], ["O", 0.4676, 0.9129, 0.5989], ["O", 0.1781, 0.6344, 0.5023], ["O", 0.0715, 0.1619, 0.7857], ["Al", 0.837, 0.2565, 0.4502], ["O", 0.7658, 0.5536, 0.706], ["O", 0.8217, 0.2162, 0.6785], ["Al", 0.5841, 0.7454, 0.4949], ["Al", 0.9005, 0.2109, 0.5611], ["O", 0.4659, 0.9477, 0.4826], ["O", 0.8464, 0.6315, 0.3945], ["O", 0.6181, 0.5354, 0.3098], ["O", 0.8306, 0.9385, 0.3852], ["Si", 0.7536, 0.2881, 0.7972], ["O", 0.1295, 0.7543, 0.7444], ["O", 0.502, 0.6172, 0.3771], ["O", 0.8039, 0.9768, 0.747], ["O", 0.1604, 0.1231, 0.5009], ["O", 0.2265, 0.0202, 0.6404], ["Al", 0.5442, 0.116, 0.574], ["O", 0.4559, 0.9839, 0.8147], ["Si", 0.5437, 0.9676, 0.4285], ["O", 0.3874, 0.5587, 0.2882], ["Al", 0.1781, 0.6551, 0.7082], ["Al", 0.8925, 0.0964, 0.7981], ["Al", 0.1041, 0.8846, 0.6035], ["O", 0.7007, 0.0958, 0.5716], ["O", 0.3509, 0.3795, 0.4513], ["O", 0.3837, 0.0648, 0.2087], ["Al", 0.7423, 0.0375, 0.6962], ["O", 0.8944, 0.9133, 0.4792], ["Si", 0.1794, 0.1273, 0.7606], ["O", 0.6923, 0.9902, 0.8291], ["Al", 0.4858, 0.0442, 0.7546], ["Si", 0.4378, 0.6099, 0.7386], ["Al", 0.1037, 0.7378, 0.5102], ["Si", 0.8265, 0.9759, 0.4409], ["O", 0.8689, 0.7117, 0.7865], ["O", 0.6547, 0.1423, 0.4291], ["O", 0.2153, 0.4273, 0.5339], ["Si", 0.4775, 0.0087, 0.2371], ["O", 0.6172, 0.812, 0.5543], ["Si", 0.5883, 0.0463, 0.8524], ["Al", 0.7991, 0.1566, 0.2515], ["O", 0.7657, 0.0961, 0.3163], ["O", 0.9476, 0.0858, 0.5576], ["O", 0.3294, 0.1881, 0.7878], ["Al", 0.4899, 0.3125, 0.7641], ["Si", 0.6517, 0.3769, 0.6052], ["O", 0.3155, 0.6403, 0.7235], ["O", 0.5499, 0.6349, 0.6959], ["Si", 0.3688, 0.0208, 0.4894], ["Al", 0.7966, 0.2617, 0.3376], ["O", 0.916, 0.3264, 0.3902], ["Al", 0.5952, 0.2768, 0.4207], ["O", 0.1858, 0.7951, 0.5737], ["O", 0.7034, 0.9375, 0.6433], ["O", 0.2892, 0.3959, 0.641], ["O", 0.8305, 0.4567, 0.7891], ["O", 0.9284, 0.1378, 0.2254], ["Al", 0.59, 0.5104, 0.6792], ["O", 0.0976, 0.902, 0.8419], ["Al", 0.4912, 0.5242, 0.4291], ["O", 0.9201, 0.0047, 0.8532], ["Al", 0.7617, 0.5716, 0.4517], ["Si", 0.537, 0.6234, 0.3187], ["O", 0.2869, 0.6297, 0.6058], ["Si", 0.9736, 0.347, 0.6688], ["O", 0.5647, 0.9112, 0.3746], ["Al", 0.6318, 0.8838, 0.7755], ["O", 0.3428, 0.436, 0.743], ["O", 0.6052, 0.2308, 0.7627], ["Si", 0.9928, 0.6647, 0.3656], ["O", 0.2189, 0.1938, 0.7033], ["O", 0.5802, 0.9702, 0.7297], ["Si", 0.0827, 0.4577, 0.3923], ["Al", 0.3786, 0.1659, 0.668], ["O", 0.8923, 0.3198, 0.5152], ["O", 0.016, 0.3428, 0.6099], ["Al", 0.0478, 0.8187, 0.7856], ["O", 0.0116, 0.5143, 0.6826], ["Si", 0.0101, 0.0118, 0.5216], ["O", 0.1013, 0.8263, 0.3614], ["O", 0.6054, 0.4816, 0.7831], ["O", 0.9093, 0.6144, 0.5041], ["O", 0.0889, 0.3414, 0.7035], ["O", 0.2554, 0.7949, 0.6636], ["O", 0.1441, 0.4389, 0.4429], ["Al", 0.8225, 0.4309, 0.5191], ["Al", 0.9648, 0.5082, 0.262], ["Al", 0.2671, 0.2048, 0.4504], ["O", 0.4102, 0.6341, 0.4755], ["O", 0.6819, 0.2187, 0.8501], ["O", 0.5226, 0.7085, 0.7842], ["Al", 0.2161, 0.4515, 0.5951], ["O", 0.892, 0.1363, 0.4561], ["O", 0.9101, 0.5676, 0.318], ["O", 0.6384, 0.7859, 0.3026], ["O", 0.0656, 0.5952, 0.3983], ["O", 0.0211, 0.8895, 0.5521], ["Si", 0.2421, 0.5339, 0.4889], ["Al", 0.7139, 0.928, 0.3405], ["O", 0.7549, 0.3898, 0.4584], ["O", 0.4575, 0.0162, 0.296], ["Al", 0.2181, 0.9496, 0.4015], ["O", 0.647, 0.6339, 0.4719], ["O", 0.2092, 0.0976, 0.4005], ["O", 0.3013, 0.7213, 0.3296], ["O", 0.8198, 0.4603, 0.6174], ["O", 0.2063, 0.8979, 0.4719], ["Si", 0.2524, 0.5747, 0.3023], ["O", 0.423, 0.8465, 0.2205], ["H", 0.3566, 0.1212, 0.2276], ["H", 0.8225, 0.5498, 0.2075], ["H", 0.9129, 0.0713, 0.2001], ["H", 0.3236, 0.7818, 0.2192], ["H", 0.9948, 0.9786, 0.8538], ["H", 0.4631, 0.9195, 0.9193], ["H", 0.193, 0.9521, 0.8535], ["H", 0.8476, 0.948, 0.8765]]}, "definitions": "The barrier for holes is the channel's valence edge less the insulator's, and that for electrons is the insulator's conduction edge less the channel's. By our own rule, the glass's valence edge passes over one filled level for every 20 anions, which in oxides usually puts it 0.2 to 0.7 eV under the highest, and with nitrogen can put it further. Its conduction edge passes over up to as many empty levels that are spread over fewer than ten atoms.", "run_times": ["r²SCAN and HSE06 on the channel in our DFT code, 2 runs (3 to 12 atoms): 8 to 30 s each on 16 vCPUs (AMD EPYC, Intel Xeon).", "melt, quench and vibrations of the glass with PET-MAD, 6 runs (116 atoms): 2,317 to 2,415 s each on 4 vCPUs (AMD EPYC).", "r²SCAN relaxation of the glass in our DFT code, 6 runs (116 atoms): 118 to 211 s each on 16 vCPUs (AMD EPYC, Intel Xeon).", "levels of the glass in our DFT code, once with HSE06 and twice with dielectric-dependent PBE0, 6 runs (116 atoms): 167 to 314 s each on 16 vCPUs (AMD EPYC, Intel Xeon).", "melt and quench of the film with PET-MAD, 16 runs (147 atoms): 955 to 2,383 s each on 4 vCPUs (AMD EPYC, Intel Xeon).", "relaxation of the sheet on the film with PET-MAD and D3, 16 runs (183 atoms): 192 to 834 s each on 4 vCPUs (AMD EPYC, Intel Xeon).", "r²SCAN+rVV10 relaxation of the stack in our DFT code, 16 runs (183 atoms): 45 to 253 s each on 16 vCPUs (AMD EPYC, Intel Xeon)."]}